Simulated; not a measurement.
{"formula": "Hf6PtBi", "space_group": "Pm-3", "property": "electric field gradients and quadrupole couplings", "method": {"name": "r²SCAN", "program": "dft", "known_error": "In our tests on 74 crystals, 83 quadrupole couplings of various elements lay typically 10% from the measured ones, and within 25% four times in five, though small ones can be far off."}, "notes": ["The gradients are for atoms at rest. Vzz is the tensor's principal value of largest size. A coupling is the size of eQVzz/h, for the isotope's tabulated quadrupole moment Q (Stone, IAEA, INDC(NDS)-0833, 2021).", "Spin–orbit coupling is left out, which can move the gradients at and beside Hf, Pt and Bi. In our tests it moved some heavy elements' by next to nothing, and Bi's in Bi₂Se₃ by over half."], "structure": {"cell": {"a": 5.502}, "sites": [["Hf", "6f", 0.2419, 0, 0.5], ["Pt", "1a", 0, 0, 0], ["Bi", "1b", 0.5, 0.5, 0.5]], "relaxed_in": "r²SCAN", "starting_structure": "a calculated one from the Alexandria database"}, "values": {"sites": {"Hf": {"Vzz_1e21_V_per_m2": -22.8, "asymmetry": 0.24, "Vzz_axis": "along ⟨100⟩", "isotope": "177Hf", "quadrupole_coupling_size_MHz": 1855, "highest_NQR_line_MHz": 395}, "Pt": {"Vzz_1e21_V_per_m2": 0.0}, "Bi": {"Vzz_1e21_V_per_m2": 0.0}}}, "ground_state": {"method": "r²SCAN", "program": "dft", "energy_above_hull_meV_per_atom": 91, "magnetic_order": "none"}, "run_times": {"this_property": ["r²SCAN single point with electric field gradients (8 atoms, 2,662 k-points): 21 s on 16 vCPUs (Intel Xeon).", "r²SCAN single point with electric field gradients (8 atoms, 1,024 k-points): 45 s on 4 vCPUs (Intel Xeon).", "Together these used 8.6 vCPU-minutes."]}}